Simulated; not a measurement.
{"formula": "IrS2", "space_group": "Pnma", "property": "the gap and the moments in a hybrid functional", "method": {"name": "a hybrid functional, starting from the crystal as relaxed in r²SCAN", "program": "dft", "settings": {"hybrid": "r2SCAN0"}, "run_in": "r²SCAN0", "as_run": ["The DFT code calculated the crystal as relaxed in r²SCAN, with no atom moved, in r²SCAN0, which has 25% exact exchange at every range, with the rest of exchange and correlation from r²SCAN."], "in_general": "Bands and any moments are made self-consistent in the hybrid from the ground state's magnetic order, with atoms held and without spin–orbit coupling. The less a crystal screens, the more exact exchange it needs. In our tests against 125 nonmagnetic solids' measured gaps, HSE06 was mostly nearer where PBE0 gave under 5 eV, which averaged 0.5 too wide. PBE0 was nearer above. Beyond 6.5 eV both fell short. The DFT code gives the levels and the moments, and our own scripts find the band edges among them."}, "notes": ["The DFT code calculated the crystal as relaxed in r²SCAN, with no atom moved, in r²SCAN0, which has 25% exact exchange at every range, with the rest of exchange and correlation from r²SCAN."], "values": {"band_gap_by_r²SCAN0_in_eV": 1.88}, "structure": {"cell": {"a": 19.947, "b": 3.58, "c": 5.655}, "sites": [["Ir", "4c", 0.0773, 0.25, 0.0733], ["Ir", "4c", 0.3039, 0.25, 0.0588], ["S", "4c", 0.1236, 0.25, 0.4531], ["S", "4c", 0.2633, 0.25, 0.6793], ["S", "4c", 0.3591, 0.25, 0.4366], ["S", "4c", 0.4914, 0.25, 0.7232]], "relaxed_in": "r²SCAN", "starting_structure": "a measured one from the Crystallography Open Database"}, "notes_on_the_results": {"notes": ["Band gap (r²SCAN0): 1.88 eV, indirect, from a point near k = (0.08, 0.15, 0.19) to a point near k = (0, 0, 0.1). At their nearest, the two edges' k-points lie 0.29 Å⁻¹ apart. The least direct gap is 1.94 eV, at Γ. r²SCAN's own gap is 0.63 eV, and its least direct gap is 0.74 eV. Here k is in the reciprocal axes of the conventional cell."]}, "run_times": {"this_calculation": ["r²SCAN0 single point (24 atoms, 42 k-points): 2.4 min on 32 vCPUs (AMD EPYC).", "r²SCAN0 single point with band energies (24 atoms, 42 k-points, bands at 9 k-points): 3.0 min on 32 vCPUs (Intel Xeon).", "Together these used 2.9 vCPU-hours."]}}